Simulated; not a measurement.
{"formula": "Sr3Cu2O7", "space_group": "I4/mmm", "property": "band gap", "method": {"name": "HSE06, without phonons or spin–orbit coupling", "program": "dft", "known_error": "In our tests HSE06 left no gap in two magnets that are measured to have one of about 1 eV or more."}, "notes": ["The calculation keeps the crystal's symmetry, so it could miss a gap that needs orbitals or charges to order, or atoms to pair.", "The remaining notes are on the crystal's structure and ground state.", "Without a U, r²SCAN can turn an insulating oxide or halide with moments into a metal.", "r²SCAN can give a metal moments that are too large, or that the real one lacks, and can choose the wrong order."], "caution": "Some of these results are doubtful; see the notes after them.", "values": {"band_gap_eV": 0.0, "sizes_of_the_largest_moments_within_atomic_spheres_μB": {"Cu": 0.21}}, "structure": {"cell": {"a": 3.853, "c": 19.786}, "sites": [["Sr", "2a", 0, 0, 0], ["Sr", "4e", 0, 0, 0.1809], ["Cu", "4e", 0, 0, 0.4027], ["O", "2b", 0, 0, 0.5], ["O", "4e", 0, 0, 0.3071], ["O", "8g", 0, 0.5, 0.0949]], "relaxed_in": "r²SCAN", "starting_structure": "a calculated one from the Alexandria database"}, "ground_state": {"method": "r²SCAN", "program": "dft", "energy_above_hull_meV_per_atom": 75, "band_gap_eV": 0.0, "magnetic_order": "ferromagnetic", "kind_of_order_is_decided_in_this_method": false}, "notes_on_the_results": {"notes": ["Neither spin has a gap at the Fermi level in HSE06.", "HSE06's run for the gap ends with other moments than the ground state's: the net moment per formula unit goes from 0.26 to 0.90 μB.", "The remaining notes are on the crystal's structure and ground state.", "The magnetic order is undecided, since the lowest states are too close to rank with confidence."]}, "run_times": {"this_property": ["HSE06 single point with band energies (12 atoms, 147 k-points, bands at 9 k-points, spin-polarised): 5.8 min on 16 vCPUs (AMD EPYC).", "PBEsol+U single point (12 atoms, 25 k-points, spin-polarised): 7 s on 4 vCPUs (AMD EPYC).", "HSE06 single point (12 atoms, 147 k-points, spin-polarised): 1.9 min on 16 vCPUs (AMD EPYC).", "Together these used 2.1 vCPU-hours."]}}